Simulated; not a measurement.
{"formula": "NaInS2", "space_group": "R-3m", "property": "surface energy and band edges", "of": {"face": "(1 0 -1 4)", "termination": "S, with NaIn at 0.11 Å beneath it as cut"}, "method": {"name": "r²SCAN on a slab, with HSE06 for the band edges that are marked so", "program": "dft", "known_error": "In our tests on ten faces, ionisation energies were on average 0.4 eV off in HSE06 and 0.8 in r²SCAN, and up to 1.1 and 1.7 too low (MgO), and seven faces' affinities 0.3 and 0.4 eV off on average, and up to 0.9 and 1.2; the surface energy is untested."}, "notes": ["The cut breaks 6.6 In–S (2.65 Å) and 6.6 Na–S (2.88 Å) bonds per nm², for the two new faces together.", "The slab is bare and stoichiometric. A learned potential (PET-OMat) chose its cut and starting positions, from which r²SCAN relaxed it, with its middle held. A reconstruction may have been missed.", "The remaining notes are on the crystal's structure and ground state.", "The gap in r²SCAN is typically 20 to 30% too narrow, by our tests."], "caution": "The crystal's structure or ground state is in some doubt; see the notes after the results.", "values": {"surface_energy_J_per_m2": 0.34, "ionisation_energy_eV": 5.71, "electron_affinity_eV": 3.4, "ionisation_energy_hse06_eV": 6.03, "electron_affinity_hse06_eV": 3.23, "gap_at_face_eV": 2.31, "tensile_surface_stress_averaged_over_directions_N_per_m": 1.0, "outer_atoms_move_out_from_slab_middle_A": {"S": 0.09}}, "structure": {"cell": {"a": 3.822, "c": 19.915}, "sites": [["Na", "3a", 0, 0, 0], ["In", "3b", 0, 0, 0.5], ["S", "6c", 0, 0, 0.24]], "relaxed_in": "r²SCAN", "starting_structure": "a measured one from the Crystallography Open Database", "slab": {"atoms": 32, "thickness_A": 22.0, "surface_cell": {"a": 3.82, "b": 7.97, "gamma": 90.0}}}, "ground_state": {"method": "r²SCAN", "program": "dft", "energy_above_hull_meV_per_atom": 0, "magnetic_order": "none"}, "notes_on_the_results": {"notes": ["The remaining notes are on the crystal's structure and ground state.", "Learned potentials relaxed some other structures of this formula and put them higher, and DFT didn't calculate them, so one may still be lower."]}, "run_times": {"this_property": ["The learned potential PET-OMat, first guess at the structure, which DFT may not use (4 atoms): 7 s on 4 vCPUs (AMD EPYC).", "The learned potential PET-OMat, screening and relaxations of candidate slabs, 3 runs (at most 128 atoms): from 28 s (1 face) to 2.0 min (13 faces) on 16 vCPUs (AMD EPYC), summing to 3.1 min.", "r²SCAN relaxation in a fixed cell, 6 runs (cell with vacuum): from 10 s (24 atoms, 15 k-points, 4 steps) to 32 s (56 atoms, 9 k-points, 4 steps) on 16 vCPUs (AMD EPYC), summing to 1.9 min.", "r²SCAN single point, 7 runs: from 7 s (4 atoms, 162 k-points) to 26 s (24 atoms, 18 k-points, cell with vacuum) on 4 vCPUs (AMD EPYC), summing to 1.7 min.", "r²SCAN single point, 5 runs (cell with vacuum): from 11 s (32 atoms, 18 k-points) to 17 s (56 atoms, 9 k-points) on 16 vCPUs (AMD EPYC), summing to 65 s.", "r²SCAN single point with band energies, 3 runs (cell with vacuum): from 21 s (28 atoms, 18 k-points, bands at 26 k-points) to 50 s (56 atoms, 9 k-points, bands at 20 k-points) on 16 vCPUs (AMD EPYC), summing to 95 s.", "r²SCAN single point with band energies (4 atoms, 108 k-points, bands at 1 k-point): 4 s on 4 vCPUs (AMD EPYC).", "HSE06 single point with band energies (4 atoms, 108 k-points, bands at 2 k-points): 7 s on 16 vCPUs (AMD EPYC).", "HSE06 single point, 3 runs (cell with vacuum): from 29 s (20 atoms, 8 k-points) to 46 s (40 atoms, 4 k-points) on 16 vCPUs (AMD EPYC), summing to 1.8 min.", "Together these used 2.7 vCPU-hours.", "These runs were for 3 cuts of its faces together."]}}